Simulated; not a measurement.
{"property": "core-level binding energies and their shifts (XPS)", "surface": "bare Cu(111)", "species": "Si2H6 (disilane), after a reaction on the surface. It is split into 2 × SiH3 (bonded to the surface's Cu). Within the adsorbate 1 Si–Si bond opened.", "structure_from": "r²SCAN+rVV10 in our DFT code relaxed it, after a search with a learned potential. That search was for the whole adsorbate and met this product on the way, so other products may lie lower, and the barrier to it wasn't calculated. In that functional it lies at -1.69 eV from the clean slab and the free adsorbate.", "series": ["Core levels of the products of the adsorption of the silanes on bare Cu(111), changing the number of Si", "Core levels of the products of the adsorption of Si2H6 on the close-packed faces of bare metals, changing the metal", "Core levels of the products of the adsorption of Si2H6 on the metals, nitrides and oxides that meet in selective deposition, changing the surface"], "slab": "The slab was cut from the bulk crystal, with 4 atomic layers. The lowest 2 are held at the bulk's places. Here its cell has 64 Cu, 2 Si and 6 H in all, on 0.88 nm², which makes 1.14 of the added species per nm².", "definition": "A binding energy is the energy that takes one electron out of that atom's core shell, with the other electrons relaxed and the nuclei held, as in the main line of an X-ray photoelectron spectrum (XPS). It counts from the Fermi level. For a shift from a gas, the clean face's work function is added. A shift is this line less the other, so that a positive one is a higher binding energy. Its initial-state part is the change in the depth of the shell's Kohn–Sham level without a hole, and its final-state part is the rest, which is negative where the hole is better screened. Satellites, multiplets and vibrations are left out.", "method": "Plane-wave PAW DFT in VASP 6.6.1, in r²SCAN, RPBE and PBEsol, all on that one structure, with a cutoff of 450 eV, real-space projectors, Gaussian smearing of 0.15 eV, a shifted 4×4 mesh, and the Coulomb kernel cut off across the vacuum. The PAW files are Cu, Si_GW and H. Each energy is the difference of two self-consistent total energies, with and without the hole (ΔSCF). The hole is spherical and has no spin, and the rest of the core is frozen. The runs have no spin. The electron goes to the Fermi level. Our own classical correction, for a charge and its mirror image with the calculated dipole, takes out the repulsion of the hole's periodic images. Charges are Bader's, from critic2, and count the hole's own. They're only a rough guide to a shift, since a hole makes its atom's basin swell, and the border between two atoms of one element moves easily. So a species' gain of Bader electrons overstates what the hole draws from the slab, most of all where its atom is bonded to the surface. A bond here is a distance within about 0.4 Å of the sum of two covalent radii. For H that is 0.3 Å, so a line's fragment may be named without an H that bridges to the surface.", "scale": "The calculation gives only differences, so each functional is made to match one measured line of each element, which no shift depends on: Si 2p3/2 at 107.1 eV in SiH4 gas (our estimate from the 107.3 eV that Ozaki et al., 2016 give for Si 2p, which we take for the doublet's centre); Cu 2p3/2 at 932.7 eV from the Fermi level in copper (as given by the X-Ray Data Booklet).", "known_errors": "Our lab check was on faces of metals, clean and with atoms or small molecules. r²SCAN missed 19 measured shifts of the substrate's own top atoms by 0.07 eV on average, or 20% of their mean size (RPBE by 0.06 eV and PBEsol by 0.06 eV), and by 0.1 at most, and had the right sign in 15 of the 15 of 0.2 eV or more. It missed 34 binding energies by 0.20 eV on average, or 0.05% (RPBE by 0.26 eV and PBEsol by 0.27 eV), and by 0.7 at most. In a change of those from one species or surface to another it missed by 0.29 eV, or 23% of the changes' mean size. That met our own marks. It had no case like this one, with such a species on this sort of substrate, so these values' errors may be larger. On the molecules by which we chose the PAW files, r²SCAN's shifts differed on average from those of all-electron PySCF, whose whole core relaxes, by 0.18 eV for Si (7%; 6 molecules; 0.11 eV in the final-state part alone) and 0.09 eV for Cu (16%; 3 molecules; 0.10 eV in the final-state part alone). In tests on Al, Cu or Ru, a line moved by 0.02 eV on average and 0.07 at most with the holes twice as far apart, at the same coverage (6 holes, in PBEsol); by 0.01 eV on average and 0.02 at most with a finer k-mesh (6 holes, in PBEsol); by 0.04 eV on average and 0.14 at most with a cutoff of 600 eV and exact projectors (6 holes, in r²SCAN). At the top of a tall species the holes' distance moved one by 0.11 eV. No thicker slab of a metal was tested. No shift of a surface species from a free molecule was checked against measurements, and such a one also has the error of the face's vacuum level. The lines are for this coverage, and include the field of the species in the other cells. In three PBEsol tests outside metals, a quarter of the coverage moved a line by 0.14 to 0.37 eV, or 14 to 27% of the species' change to the vacuum level. A line also depends on its structure: bonds 0.02 Å shorter moved one molecule's Hf 4f by 0.22 eV.", "substrate": {"about": "Its own lines are of a hole in a supercell of 64 atoms of the bulk crystal, at the slab's calculated lattice. The scales' crystals have lattices of their own, so even a pure metal's line can differ a little from the one that sets its scale.", "binding_energy_eV": {"Cu 2p3/2": {"r²SCAN": 932.8, "RPBE": 932.81, "PBEsol": 932.81}}, "clean_face's_work_function_eV": {"r²SCAN": 4.85, "RPBE": 4.61, "PBEsol": 4.92}, "work_function_with_the_species_in_r²SCAN_eV": 4.66}, "lines": [{"line": "Si 2p3/2", "atom": "Si1", "which_is": "Si in SiH3, bonded to 3 H, and to 3 Cu of the surface", "atoms_like_it_with_itself": 2, "bond_lengths_ang": {"H": [1.49, 1.49, 1.58], "surface Cu": [2.36, 2.39, 2.53]}, "height_over_the_clean_face's_outermost_heavy_atom_ang": 2.0, "binding_energy_eV": {"r²SCAN": 99.59, "RPBE": 99.65, "PBEsol": 99.65}, "shifts": [{"from": "free Si2H6's Si bonded to 3 H and Si", "eV": {"r²SCAN": -2.14, "RPBE": -2.32, "PBEsol": -2.05}, "initial-state_part_in_r²SCAN_eV": 0.85, "final-state_part_in_r²SCAN_eV": -2.99}], "in_r²SCAN": {"bader_charge_without_and_with_the_hole_e": [1.79, 0.85], "species'_gain_of_bader_electrons_with_the_hole": 0.98, "correction_for_the_hole's_images_already_included_eV": -0.01}}, {"line": "Cu 2p3/2", "atom": "Cu2", "which_is": "surface Cu bonded to H and 9 Cu, and to Si of the species", "atoms_like_it_with_itself": 2, "bond_lengths_ang": {"H": [1.77], "Cu": "2.48 to 2.59", "species Si": [2.39]}, "height_over_the_clean_face's_outermost_heavy_atom_ang": 0.1, "binding_energy_eV": {"r²SCAN": 933.01, "RPBE": 933.01, "PBEsol": 933.03}, "shifts": [{"from": "the substrate's own line", "eV": {"r²SCAN": 0.21, "RPBE": 0.2, "PBEsol": 0.22}, "initial-state_part_in_r²SCAN_eV": 0.27, "final-state_part_in_r²SCAN_eV": -0.06}], "in_r²SCAN": {"bader_charge_without_and_with_the_hole_e": [0.05, 0.56], "correction_for_the_hole's_images_already_included_eV": 0.0}}, {"line": "Cu 2p3/2", "atom": "Cu3", "which_is": "surface Cu bonded to 9 Cu, and to Si of the species", "atoms_like_it_with_itself": 2, "bond_lengths_ang": {"Cu": "2.48 to 2.56", "species Si": [2.53]}, "height_over_the_clean_face's_outermost_heavy_atom_ang": 0.0, "binding_energy_eV": {"r²SCAN": 932.75, "RPBE": 932.75, "PBEsol": 932.75}, "shifts": [{"from": "the substrate's own line", "eV": {"r²SCAN": -0.05, "RPBE": -0.06, "PBEsol": -0.06}, "initial-state_part_in_r²SCAN_eV": -0.18, "final-state_part_in_r²SCAN_eV": 0.13}], "in_r²SCAN": {"bader_charge_without_and_with_the_hole_e": [0.01, 0.51], "correction_for_the_hole's_images_already_included_eV": 0.0}}, {"line": "Cu 2p3/2", "atom": "Cu4", "which_is": "surface Cu bonded to 9 Cu, and to Si of the species", "atoms_like_it_with_itself": 2, "bond_lengths_ang": {"Cu": "2.49 to 2.59", "species Si": [2.36]}, "height_over_the_clean_face's_outermost_heavy_atom_ang": 0.0, "binding_energy_eV": {"r²SCAN": 932.98, "RPBE": 932.98, "PBEsol": 932.98}, "shifts": [{"from": "the substrate's own line", "eV": {"r²SCAN": 0.17, "RPBE": 0.17, "PBEsol": 0.17}, "initial-state_part_in_r²SCAN_eV": 0.24, "final-state_part_in_r²SCAN_eV": -0.07}], "in_r²SCAN": {"bader_charge_without_and_with_the_hole_e": [-0.1, 0.42], "correction_for_the_hole's_images_already_included_eV": 0.0}}], "agreement_of_the_functionals": {"shifts_whose_sign_they_agree_on": 3, "shifts_whose_sign_they_disagree_on": 0, "other_shifts_within_0.1_eV_of_zero_in_one_or_more": 1, "their_mean_span": "0.07 eV, or 12% of the shifts' mean size"}, "clean_face's_top_atoms'_binding_energies_in_r²SCAN_eV": ["Cu bonded to 9 Cu, 0.0 Å deep: 932.48", "Cu bonded to 12 Cu, 2.0 Å deep: 932.77"], "structure": {"about": "In Å, with z along the outward normal. The atoms with lines are numbered, and the rest of the species and the slab's nearest atoms follow.", "cell_ang": [[10.07, 0.0, 0.0], [-5.035, 8.721, 0.0], [0.0, 0.0, 20.0]], "atoms": ["Si1 0.00 0.00 0.00", "Cu2 -0.18 -1.48 -1.86", "Cu3 -1.42 0.75 -1.96", "Cu4 1.07 0.78 -1.95", "Si -1.60 3.87 0.02", "H -2.78 2.83 -0.10", "H -0.58 3.08 0.78", "H -2.15 4.86 0.98", "H -1.25 0.46 0.68", "H 1.09 0.12 1.00", "H -0.21 -1.56 -0.09", "Cu -2.74 2.91 -1.86", "Cu -1.40 5.12 -1.94", "Cu -2.67 1.47 -3.96", "Cu 1.08 -3.62 -2.00", "Cu -0.17 1.49 -4.01", "Cu 2.34 1.46 -3.99", "Cu -1.41 -0.72 -3.98", "Cu 2.34 2.94 -1.97", "Cu -1.45 -3.63 -1.98", "Cu -0.17 2.97 -1.93", "Cu 3.59 0.75 -1.97", "Cu 1.08 -0.72 -3.99", "Cu -0.17 -2.88 -3.98", "Cu 2.36 -1.43 -1.99", "Cu -2.72 -1.44 -1.99", "Cu -3.97 0.73 -1.98", "Cu 4.83 2.92 -1.98", "Cu 1.08 3.65 -3.99", "Cu -1.44 3.64 -3.99", "Cu -3.94 -3.60 -1.95", "Cu -3.94 -0.71 -4.01", "Cu 3.61 -0.72 -4.00", "Cu -2.69 -2.90 -4.00"]}, "run_times": ["the ground state of a slab in VASP, in PBEsol and then RPBE and then r²SCAN (72 atoms): 1,536 s on 16 vCPUs (AMD EPYC).", "a core hole of a slab in VASP, in PBEsol and then RPBE and then r²SCAN, 4 runs (72 atoms): 1,132 to 2,315 s each on 16 vCPUs (AMD EPYC)."]}